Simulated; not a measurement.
{"formula": "Cd2OS", "space_group": "Cm", "property": "dielectric response", "method": {"name": "r²SCAN perturbation theory, at 0 K", "program": "dft", "known_error": "In our tests against measurements, in r²SCAN, electronic permittivities of main-group and closed-shell compounds were typically 4% too high (65 crystals), and static ones under 20 were 4% off (85, mostly measured at room temperature)."}, "notes": ["In our tests on crystals that have gaps under 1.5 eV and no Pb or Bi, the electronic permittivity was up to 40% off.", "The indices and the reflectance, at normal incidence, hold well below the gap and above the vibrations, and the polarisability is by Clausius and Mossotti's relation. A single permittivity is a mean over directions, and the single index and the reflectance follow from the mean electronic permittivity. The principal indices are listed lowest first, and the birefringence is their spread.", "Tensors have x along a and y in the plane of a and b, and a Born tensor is that of the atom at its site's listed position, with a row for each direction of the field. An element's sites are numbered in the structure's order.", "The listed frequencies are harmonic, at Γ and transverse, with each degenerate set given once. Stability away from Γ wasn't calculated.", "The static permittivity is for a cell that keeps its shape, so it leaves out any part from a piezoelectric strain.", "The remaining notes are on the crystal's structure and ground state.", "The gap of an oxide of Zn, Cd, In or tetravalent Sn in r²SCAN is often half the real one."], "caution": "Some of these results are doubtful; see the notes after them.", "values": {"static_permittivity": 11.3, "electronic_permittivity": 6.16, "ionic_permittivity": 5.09, "refractive_index": 2.48, "principal_refractive_indices": [2.461, 2.485, 2.502], "birefringence": 0.041, "reflectance_below_the_gap": 0.181, "electronic_polarisability_Å3_per_formula_unit": 12.1, "static_permittivity_tensor": [[10.9, 0, 0.5], [0, 11.2, 0], [0.5, 0, 11.7]], "electronic_permittivity_tensor": [[6.07, 0, 0.03], [0, 6.26, 0], [0.03, 0, 6.17]], "born_charges_e": [{"site": "Cd1", "mean": 2.34, "tensor": [[2.4, 0, 0.12], [0, 2.22, 0], [-0.02, 0, 2.39]]}, {"site": "Cd2", "mean": 2.23, "tensor": [[2.22, 0, -0.02], [0, 2.2, 0], [0.05, 0, 2.27]]}, {"site": "Cd3", "mean": 2.31, "tensor": [[2.18, 0, -0.13], [0, 2.38, 0], [-0.14, 0, 2.38]]}, {"site": "Cd4", "mean": 2.4, "tensor": [[2.48, 0, -0.01], [0, 2.41, 0], [0.04, 0, 2.31]]}, {"site": "O1", "mean": -2.55, "tensor": [[-2.6, 0, 0.33], [0, -2.55, 0], [-0.01, 0, -2.51]]}, {"site": "O2", "mean": -2.53, "tensor": [[-2.51, 0, -0.11], [0, -2.61, 0], [0.24, 0, -2.45]]}, {"site": "S1", "mean": -2.08, "tensor": [[-2.09, 0, -0.09], [0, -1.9, 0], [-0.2, 0, -2.25]]}, {"site": "S2", "mean": -2.12, "tensor": [[-2.06, 0, -0.09], [0, -2.15, 0], [0.03, 0, -2.15]]}], "infrared_active_frequencies_cm-1": [36, 41, 65, 70, 74, 86, 133, 143, 167, 233, 241, 244, 247, 270, 283, 354, 362, 370, 382, 421, 442], "permittivity_that_each_adds": [0.13, 0.0, 0.0, 0.0, 0.01, 0.05, 0.02, 0.1, 0.0, 1.02, 1.14, 1.17, 0.03, 0.01, 0.09, 0.58, 0.31, 0.0, 0.07, 0.34, 0.01], "other_optical_frequencies_cm-1": [], "highest_polar_longitudinal_frequency_cm-1": 468}, "structure": {"cell": {"a": 12.881, "b": 3.899, "c": 6.564, "beta": 102.65}, "sites": [["Cd", "2a", 0, 0, 0], ["Cd", "2a", 0.2127, 0, 0.697], ["Cd", "2a", 0.4479, 0, 0.4121], ["Cd", "2a", 0.7349, 0, 0.1439], ["O", "2a", 0.1714, 0, 0.003], ["O", "2a", 0.9079, 0, 0.2484], ["S", "2a", 0.4148, 0, 0.7768], ["S", "2a", 0.6493, 0, 0.4601]], "relaxed_in": "r²SCAN", "starting_structure": "a calculated one from the Alexandria database"}, "ground_state": {"method": "r²SCAN", "program": "dft", "energy_above_hull_meV_per_atom": 82, "magnetic_order": "none"}, "notes_on_the_results": {"notes": ["The k-mesh may be coarse for the vibrations. It wasn't refined further, since a small error in their forces would change the static permittivity by under 4%.", "The least direct gap is only 0.56 eV in r²SCAN, whose gaps are usually too narrow, so the electronic permittivity and the figures that grow with it may be too large. In our tests r²SCAN's ε∞ was 7% above measurement in GaAs, but 29% in Cu₂O, whose band edge has d states.", "Of the 5.09 that the ions add to the mean permittivity, 1.17 comes from the vibration at 244 cm⁻¹ (kinetic energy 75% S and 18% Cd), 1.14 from that at 241 cm⁻¹ (76% S and 19% Cd) and 1.02 from that at 233 cm⁻¹ (78% S and 20% Cd). The lowest vibration that adds 0.1 or more is at 36 cm⁻¹ (86% Cd and 11% S), and adds 0.13. The polar vibrations' mean frequency, weighted by what each adds and taken over inverse squares, is 165 cm⁻¹.", "The lowest optical vibration's kinetic energy is 86% Cd and 11% S, and the highest one's 95% O.", "The remaining notes are on the crystal's structure and ground state.", "Another structure of this formula, one from Alexandria in space group I-42d, lies 10 meV per atom below the crystal."]}, "run_times": {"this_property": ["r²SCAN DFPT Γ-point phonons, permittivity and Born charges with their ground state (8 atoms, 240 k-points, further k-points of its own for the field's response): 2.5 min on 16 vCPUs (AMD EPYC)."]}}